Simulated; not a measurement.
{"material": "CaSn₃ on ZnO(10-10)", "family": "contacts to zinc oxide and gallium oxide", "design": {"semiconductor": "ZnO", "face": "(10-10)", "contact": "CaSn3"}, "name": "CaSn₃ on ZnO(10-10)", "semiconductor": "ZnO", "semiconductor_face": "(10-10)", "contact": "CaSn3", "contact_structure": "relaxed from COD 5910066", "contact_space_group": "Pm-3m", "spin": "none, so any magnetic order is left out", "terminating_element": null, "segregated_element": null, "method": "Periodic cells of alternating semiconductor and contact, each with two interfaces and its own orientation of the contact, which takes the strain. The learned potential PET-MAD chose each cell's endings and arrangement. Our DFT code then relaxed all but the semiconductor's middle in r²SCAN (PAW, 480 eV). A barrier joins r²SCAN's Fermi level to the bulk's HSE06 band edges through the electrostatic potential in that middle, with spin–orbit coupling in the valence edge. It and the interface energy are means of the cell's two interfaces. The interface energy is against the bulk semiconductor and the strained contact, whose strain energy is the learned potential's, at the chemical potentials given, which are in the middle of any range that is left free, and against the pure element for any added atoms. That with no reservoir has each cell at the potentials that favour it least, of those that the two crystals allow. A relaxation has settled once its forces are under 0.12 eV/Å and the next step promises under 0.03 eV, or once they are under 0.35 eV/Å and two steps have gained under 0.03 eV.", "check_against_measurements": {"summary": "This method failed its comparison with measurements on such contacts. Against published electron barriers of 28 contacts on ZnO and β-Ga₂O₃, it was 0.57 eV off (root mean square), and 0.28 eV too low on average. The difference between two contacts was 0.75 eV off, which is worse than the 0.25 eV of predicting none, as it makes barriers vary with the metal far more than measured ones do. Compounds and interface energies are unchecked. That comparison came before the search was made to favour stoichiometric faces, and a rerun of most of its cases was still worse than predicting none. The calculated gaps of ZnO and β-Ga₂O₃ are only 2.50 and 4.19 eV, against a measured 3.35 (as quoted in Allen's thesis, University of Canterbury, 2008) and 4.88 (as quoted by Mock et al., Physical Review B 96, 245205, 2017), so hole barriers are probably too low. So these values are this method's, and aren't known to be a real contact's.", "properties": {}}, "notes": ["every interface is clean and at 0 K; the search lets the outer 3 to 4 Å of each crystal mix, which for a reactive metal can take up most or all of the contact, as that may be only 11 Å thick", "the search is short and can miss the lowest arrangement, and the barriers have no image lowering or band bending", "the k-mesh is shifted to leave out the zone's centre, so states at a band's very edge aren't sampled; a negative barrier means that the Fermi level lies in the band, and its size is rough", "VASP supplied the band edges' small steps from the k-mesh to the true extrema, and the spin–orbit shift", "in choosing the cells, any more or less O than a stoichiometric face has was priced at whichever end of the semiconductor's range of chemical potentials favours it least"], "caution": "Some of these results are doubtful; see the notes after them.", "electron_barrier_eV": -0.12, "hole_barrier_eV": 2.62, "hse06_band_gap_eV": 2.5, "interface_energy_J_per_m2": -1.19, "interface_energy_with_no_reservoir_J_per_m2": 0.19, "values_are": "means over the cells", "cells_without_a_result": 0, "barrier_standard_error_eV": 0.27, "barrier_standard_error_is": "from the 0.27 eV by which such a contact's cells usually scatter", "chemical_potentials_against_the_elements_eV": {"Zn": -1.64, "O": -1.64, "Ca": -0.9, "Sn": -0.3}, "cells": [{"contact_face": "(100)", "contact_strains_percent": [4.0, -3.3], "area_angstrom2": 67.7, "formula": "Ca15O64Sn28Zn60", "electron_barrier_eV": -0.12, "hole_barrier_eV": 2.62, "interface_energy_J_per_m2": -1.19, "rough_electron_barriers_at_the_semiconductors_upper_and_lower_faces_from_the_field_in_its_middle_eV": [-0.01, -0.23], "k_mesh": [4, 4, 1], "largest_force_eV_per_angstrom": 0.077, "relaxation_settled": true, "thickest_mixed_layer_angstrom": 0.0, "contact_atoms": 43, "contact_atoms_over_3.6_angstrom_from_the_semiconductors": 29, "structure_from_the_learned_potential": {"lattice_angstrom": [[-6.478, 0.0, 0.0], [-3.239, -10.451, 0.0], [-3.481, -2.73, 39.27]], "species": ["Sn", "Sn", "Sn", "Sn", "Sn", "Sn", "Sn", "Ca", "Ca", "Ca", "O", "Ca", "O", "Ca", "Zn", "O", "Zn", "O", "Zn", "O", "O", "O", "Zn", "Zn", "O", "Zn", "O", "O", "O", "Zn", "Zn", "Zn", "Zn", "O", "O", "O", "O", "O", "Zn", "Zn", "Zn", "Zn", "Zn", "O", "Zn", "O", "Zn", "O", "Zn", "O", "Zn", "O", "Zn", "O", "Zn", "O", "Zn", "O", "Zn", "O", "Zn", "O", "Zn", "O", "Zn", "O", "Zn", "O", "Zn", "O", "Zn", "O", "Zn", "O", "Zn", "O", "Zn", "O", "Zn", "O", "Zn", "O", "Zn", "O", "Zn", "O", "Zn", "O", "Zn", "O", "Zn", "O", "Zn", "O", "Zn", "O", "Zn", "O", "Zn", "O", "Zn", "O", "Zn", "O", "Zn", "O", "Zn", "Zn", "Zn", "Zn", "O", "O", "O", "O", "O", "Zn", "O", "Zn", "Zn", "O", "Zn", "O", "Zn", "Zn", "O", "O", "O", "Zn", "O", "Zn", "Zn", "O", "O", "O", "Zn", "O", "Ca", "Ca", "Ca", "Ca", "Sn", "Sn", "Sn", "Sn", "Sn", "Sn", "Sn", "Sn", "Sn", "Ca", "Sn", "Ca", "Sn", "Ca", "Sn", "Sn", "Sn", "Sn", "Sn", "Sn", "Sn", "Ca", "Sn", "Ca", "Sn", "Ca", "Sn"], "cartesian_positions_angstrom": [[-4.623, -6.716, -14.976], [-1.779, -2.221, -14.73], [-4.81, -2.256, -14.742], [-7.88, -9.826, -14.025], [-8.136, -5.081, -13.834], [-4.963, -10.207, -13.109], [-4.5, -4.631, -12.973], [-3.201, -7.678, -12.266], [-6.404, -7.42, -12.279], [-6.568, -2.384, -11.978], [-8.056, -7.494, -10.613], [-7.979, -10.336, -10.626], [-4.827, -7.298, -10.539], [-1.71, -5.042, -10.48], [-1.581, -0.197, -10.395], [-5.003, -2.072, -10.382], [-4.895, -5.245, -10.34], [-1.57, -2.322, -10.276], [-3.358, -2.606, -9.423], [-3.289, -9.872, -9.386], [-6.294, -9.869, -9.334], [-6.413, -4.69, -9.294], [-6.39, -7.914, -9.327], [-3.276, -7.927, -9.319], [-3.423, -4.611, -9.277], [-6.422, -2.696, -9.143], [-3.233, -7.227, -7.535], [-3.258, -2.016, -7.532], [-6.465, -7.247, -7.528], [-6.475, -0.01, -7.481], [-3.21, -0.038, -7.455], [-6.473, -5.263, -7.405], [-3.275, -5.231, -7.424], [-6.482, -1.986, -7.382], [-8.082, -9.83, -6.575], [-1.633, -4.619, -6.549], [-4.842, -9.832, -6.537], [-4.875, -4.606, -6.498], [-8.091, -7.858, -6.545], [-1.664, -2.631, -6.526], [-4.848, -7.866, -6.529], [-4.833, -2.626, -6.495], [-1.62, -5.222, -4.65], [-8.096, -7.206, -4.707], [-4.859, -5.232, -4.625], [-4.857, -7.21, -4.697], [-8.097, -10.435, -4.667], [-4.854, -1.963, -4.664], [-4.856, -10.454, -4.649], [-1.626, -1.984, -4.682], [-3.239, -7.831, -3.74], [-3.239, -9.811, -3.74], [-6.478, -7.831, -3.74], [-6.478, -9.811, -3.74], [-6.478, -2.605, -3.74], [-6.478, -4.585, -3.74], [-3.239, -2.605, -3.74], [-3.239, -4.585, -3.74], [-6.478, -5.218, -1.87], [-6.478, -7.198, -1.87], [-3.239, -5.218, -1.87], [-3.239, -7.198, -1.87], [-6.478, -10.444, -1.87], [-3.239, -1.973, -1.87], [-3.239, -10.444, -1.87], [-6.478, -1.973, -1.87], [-8.097, -7.831, -0.935], [-8.097, -9.811, -0.935], [-4.858, -7.831, -0.935], [-4.858, -9.811, -0.935], [-4.858, -2.605, -0.935], [-4.858, -4.585, -0.935], [-1.619, -2.605, -0.935], [-1.619, -4.585, -0.935], [-4.858, -5.218, 0.935], [-4.858, -7.198, 0.935], [-1.619, -5.218, 0.935], [-8.097, -7.198, 0.935], [-4.858, -10.444, 0.935], [-1.619, -1.973, 0.935], [-8.097, -10.444, 0.935], [-4.858, -1.973, 0.935], [-6.478, -7.831, 1.87], [-6.478, -9.811, 1.87], [-3.239, -7.831, 1.87], [-3.239, -9.811, 1.87], [-3.239, -2.605, 1.87], [-3.239, -4.585, 1.87], [-6.478, -2.605, 1.87], [-6.478, -4.585, 1.87], [-3.239, -5.218, 3.74], [-3.239, -7.198, 3.74], [-6.478, -5.218, 3.74], [-6.478, -7.198, 3.74], [-3.239, -10.444, 3.74], [-6.478, -1.973, 3.74], [-6.478, -10.444, 3.74], [-3.239, -1.973, 3.74], [-4.853, -7.826, 4.668], [-4.854, -9.809, 4.675], [-8.1, -7.828, 4.665], [-8.105, -9.809, 4.673], [-1.62, -2.612, 4.636], [-1.624, -4.591, 4.693], [-4.859, -2.626, 4.623], [-4.852, -4.604, 4.697], [-4.922, -0.009, 6.512], [-1.592, 0.002, 6.518], [-1.644, -5.24, 6.539], [-4.808, -5.249, 6.549], [-4.87, -1.989, 6.491], [-1.635, -1.984, 6.524], [-8.097, -7.214, 6.56], [-4.802, -7.225, 6.571], [-6.498, -9.818, 7.364], [-3.257, -2.663, 7.367], [-6.463, -4.616, 7.438], [-6.487, -2.635, 7.378], [-6.453, -7.844, 7.423], [-3.259, -9.827, 7.56], [-3.203, -7.835, 7.552], [-3.226, -4.637, 7.596], [-3.33, 0.003, 9.152], [-6.509, -5.369, 9.214], [-3.419, -1.983, 9.229], [-6.397, -1.993, 9.244], [-6.407, -7.324, 9.333], [-6.49, -0.029, 9.43], [-3.078, -7.246, 9.475], [-3.116, -5.26, 9.508], [-4.894, -2.924, 9.928], [-8.08, -9.874, 10.323], [-4.929, -4.787, 10.36], [-1.455, -4.628, 10.38], [-7.959, -7.902, 10.362], [-5.046, -10.231, 10.428], [-1.677, -2.375, 10.434], [-4.77, -7.966, 10.699], [-3.637, -0.152, 12.06], [-6.492, -4.637, 12.099], [-3.423, -3.709, 13.113], [-0.267, -0.926, 13.069], [-7.108, -7.559, 13.073], [-5.136, -9.302, 14.759], [-5.028, -5.798, 14.881], [-1.91, -5.669, 14.985], [-8.445, -9.439, 14.919], [-5.092, -2.357, 15.198], [-1.784, -2.303, 15.217], [-3.602, -7.686, 17.318], [-6.827, -7.634, 17.69], [-6.753, -4.229, 17.519], [-3.523, -4.086, 17.785], [-3.506, -0.437, 17.42], [-0.283, -0.621, 17.765], [-5.137, -9.381, 20.118], [-5.02, -5.899, 19.849], [-1.909, -6.01, 19.856], [-1.909, -2.205, 19.767], [-5.107, -2.265, 19.783], [-8.347, -9.291, 19.965], [-3.631, -7.543, 22.424], [-6.839, -7.675, 22.313], [-6.841, -3.974, 21.914], [-3.61, -4.241, 22.154], [-3.516, -1.027, 22.4], [-0.356, -0.628, 22.671]]}, "structure_relaxed_in_r2scan": {"lattice_angstrom": [[-6.478, 0.0, 0.0], [-3.239, -10.451, 0.0], [-3.578, -2.354, 39.341]], "species": ["Sn", "Sn", "Sn", "Sn", "Sn", "Sn", "Sn", "Ca", "Ca", "Ca", "O", "Ca", "O", "Ca", "Zn", "O", "Zn", "O", "Zn", "O", "O", "O", "Zn", "Zn", "O", "Zn", "O", "O", "O", "Zn", "Zn", "Zn", "Zn", "O", "O", "O", "O", "O", "Zn", "Zn", "Zn", "Zn", "Zn", "O", "Zn", "O", "Zn", "O", "Zn", "O", "Zn", "O", "Zn", "O", "Zn", "O", "Zn", "O", "Zn", "O", "Zn", "O", "Zn", "O", "Zn", "O", "Zn", "O", "Zn", "O", "Zn", "O", "Zn", "O", "Zn", "O", "Zn", "O", "Zn", "O", "Zn", "O", "Zn", "O", "Zn", "O", "Zn", "O", "Zn", "O", "Zn", "O", "Zn", "O", "Zn", "O", "Zn", "O", "Zn", "O", "Zn", "O", "Zn", "O", "Zn", "O", "Zn", "Zn", "Zn", "Zn", "O", "O", "O", "O", "O", "Zn", "O", "Zn", "Zn", "O", "Zn", "O", "Zn", "Zn", "O", "O", "O", "Zn", "O", "Zn", "Zn", "O", "O", "O", "Zn", "O", "Ca", "Ca", "Ca", "Ca", "Sn", "Sn", "Sn", "Sn", "Sn", "Sn", "Sn", "Sn", "Sn", "Ca", "Sn", "Ca", "Sn", "Ca", "Sn", "Sn", "Sn", "Sn", "Sn", "Sn", "Sn", "Ca", "Sn", "Ca", "Sn", "Ca", "Sn"], "cartesian_positions_angstrom": [[-4.714, -6.971, -14.98], [-1.735, -2.191, -14.725], [-4.751, -2.143, -14.744], [-7.98, -9.798, -13.873], [-8.159, -5.064, -13.884], [-4.902, -10.128, -13.163], [-4.614, -4.692, -13.152], [-3.23, -7.611, -12.228], [-6.441, -7.408, -12.275], [-6.533, -2.328, -12.001], [-8.066, -7.447, -10.555], [-7.987, -10.295, -10.607], [-4.838, -7.265, -10.504], [-1.701, -4.962, -10.532], [-1.554, -0.13, -10.435], [-4.995, -2.035, -10.356], [-4.899, -5.185, -10.444], [-1.558, -2.331, -10.29], [-3.344, -2.59, -9.45], [-3.284, -9.829, -9.349], [-6.274, -9.836, -9.335], [-6.403, -4.673, -9.309], [-6.391, -7.872, -9.334], [-3.28, -7.88, -9.316], [-3.428, -4.596, -9.312], [-6.422, -2.68, -9.155], [-3.236, -7.205, -7.511], [-3.255, -2.001, -7.531], [-6.467, -7.233, -7.511], [-6.476, 0.005, -7.488], [-3.202, -0.02, -7.484], [-6.465, -5.248, -7.443], [-3.281, -5.207, -7.47], [-6.48, -1.972, -7.379], [-8.075, -9.824, -6.567], [-1.634, -4.612, -6.559], [-4.842, -9.824, -6.522], [-4.873, -4.594, -6.5], [-8.093, -7.85, -6.55], [-1.662, -2.625, -6.541], [-4.849, -7.858, -6.534], [-4.829, -2.613, -6.509], [-1.62, -5.218, -4.672], [-8.097, -7.204, -4.694], [-4.858, -5.228, -4.643], [-4.858, -7.207, -4.684], [-8.097, -10.435, -4.68], [-4.854, -1.964, -4.659], [-4.857, -10.457, -4.658], [-1.626, -1.986, -4.678], [-3.239, -7.831, -3.74], [-3.239, -9.811, -3.74], [-6.478, -7.831, -3.74], [-6.478, -9.811, -3.74], [-6.478, -2.605, -3.74], [-6.478, -4.585, -3.74], [-3.239, -2.605, -3.74], [-3.239, -4.585, -3.74], [-6.478, -5.218, -1.87], [-6.478, -7.198, -1.87], [-3.239, -5.218, -1.87], [-3.239, -7.198, -1.87], [-6.478, -10.444, -1.87], [-3.239, -1.973, -1.87], [-3.239, -10.444, -1.87], [-6.478, -1.973, -1.87], [-8.097, -7.831, -0.935], [-8.097, -9.811, -0.935], [-4.858, -7.831, -0.935], [-4.858, -9.811, -0.935], [-4.858, -2.605, -0.935], [-4.858, -4.585, -0.935], [-1.619, -2.605, -0.935], [-1.619, -4.585, -0.935], [-4.858, -5.218, 0.935], [-4.858, -7.198, 0.935], [-1.619, -5.218, 0.935], [-8.097, -7.198, 0.935], [-4.858, -10.444, 0.935], [-1.619, -1.973, 0.935], [-8.097, -10.444, 0.935], [-4.858, -1.973, 0.935], [-6.478, -7.831, 1.87], [-6.478, -9.811, 1.87], [-3.239, -7.831, 1.87], [-3.239, -9.811, 1.87], [-3.239, -2.605, 1.87], [-3.239, -4.585, 1.87], [-6.478, -2.605, 1.87], [-6.478, -4.585, 1.87], [-3.239, -5.218, 3.74], [-3.239, -7.198, 3.74], [-6.478, -5.218, 3.74], [-6.478, -7.198, 3.74], [-3.239, -10.444, 3.74], [-6.478, -1.973, 3.74], [-6.478, -10.444, 3.74], [-3.239, -1.973, 3.74], [-4.851, -7.828, 4.682], [-4.853, -9.811, 4.664], [-8.101, -7.83, 4.677], [-8.105, -9.809, 4.662], [-1.619, -2.613, 4.653], [-1.624, -4.592, 4.684], [-4.859, -2.628, 4.634], [-4.851, -4.606, 4.688], [-4.919, -0.009, 6.518], [-1.582, 0.0, 6.524], [-1.643, -5.239, 6.548], [-4.8, -5.251, 6.558], [-4.863, -1.987, 6.483], [-1.628, -1.987, 6.527], [-8.095, -7.214, 6.554], [-4.794, -7.225, 6.568], [-6.49, -9.811, 7.34], [-3.256, -2.666, 7.392], [-6.459, -4.616, 7.418], [-6.473, -2.636, 7.403], [-6.45, -7.84, 7.44], [-3.253, -9.821, 7.545], [-3.196, -7.827, 7.584], [-3.221, -4.64, 7.588], [-3.315, 0.009, 9.136], [-6.496, -5.357, 9.213], [-3.407, -1.979, 9.228], [-6.369, -1.992, 9.243], [-6.399, -7.314, 9.326], [-6.476, -0.026, 9.437], [-3.072, -7.24, 9.482], [-3.124, -5.253, 9.546], [-4.871, -2.87, 10.045], [-8.058, -9.874, 10.282], [-4.933, -4.775, 10.346], [-1.444, -4.606, 10.346], [-7.946, -7.892, 10.407], [-5.027, -10.217, 10.378], [-1.658, -2.353, 10.44], [-4.772, -7.963, 10.713], [-3.665, -0.155, 12.054], [-6.507, -4.664, 12.104], [-3.395, -3.756, 13.12], [-0.277, -0.955, 13.098], [-7.187, -7.584, 13.072], [-5.155, -9.31, 14.713], [-4.985, -5.746, 14.91], [-1.854, -5.67, 14.994], [-8.484, -9.45, 14.927], [-5.018, -2.331, 15.199], [-1.805, -2.28, 15.281], [-3.601, -7.678, 17.305], [-6.82, -7.613, 17.722], [-6.746, -4.223, 17.502], [-3.522, -4.048, 17.73], [-3.512, -0.371, 17.465], [-0.3, -0.621, 17.708], [-5.069, -9.403, 20.222], [-5.069, -5.964, 19.792], [-1.936, -5.991, 19.84], [-1.892, -2.18, 19.757], [-5.122, -2.231, 19.71], [-8.328, -9.271, 20.02], [-3.594, -7.436, 22.427], [-6.76, -7.765, 22.427], [-6.788, -3.995, 21.84], [-3.589, -4.185, 22.242], [-3.608, -0.975, 22.445], [-0.442, -0.662, 22.903]]}}], "notes_on_the_results": {"notes": ["in cell 1 one or more of the contact's atoms have at least four O neighbours, as in their oxide, which the mixed layer's thickness can miss; the barrier is that of this reacted interface", "at electron barriers under 0.37 eV the Fermi level is inside r²SCAN's own conduction band, whose electrons may hold the barrier up", "a negative interface energy may mean that the two crystals gain by reacting, or may come from where a free chemical potential was put in its range. The barrier is that of the arrangements found, and another search could give a different one", "the search could add or remove atoms at the chemical potentials given, as if from a reservoir, and the interface energy includes what that gained; had the two crystals been their only source, with pure elements left over, the same cells would give 0.19 J/m², or less if those elements reacted in turn"]}, "run_times": ["structure search with the learned potential PET-MAD (167 atoms): 715 s on 16 vCPUs (AMD EPYC).", "r²SCAN relaxation in our DFT code (167 atoms): 235 s on 16 vCPUs (Intel Xeon).", "r²SCAN single point in our DFT code (167 atoms): 887 s on 16 vCPUs (AMD EPYC)."]}